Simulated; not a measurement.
{"formula": "Ba6Te3SeS2", "space_group": "C2/m", "property": "point defect", "of": {"defect": "Te vacancy", "site": ["Te", "2a", 0, 0, 0]}, "method": {"name": "HSE06 supercell at one k-point, with the atoms held where r²SCAN+rVV10 left them after a search in PBEsol, and corrected for its size", "program": "VASP 6.6.1, with our DFT code for the band gap and the permittivities, and pydefect 0.10.1 for the correction", "known_error": "Seven anion vacancies' levels were 0.5 eV from measured ones on average."}, "notes": ["Charges from +2 to 0 were calculated, in a supercell of 48 atoms whose images lie 12.6 Å apart. There, at one mean-value k-point, away from Γ, VASP relaxed seven defect structures with PBEsol, and then, with r²SCAN+rVV10, the best at each charge that the defect held. A relaxation stops, often at its first step in the second functional, once it is predicted to gain under 4 meV more in the first or 8 meV in the second, and that gain is counted. One that runs out of steps may have up to 50 meV left. The size correction (after Kumagai and Oba) uses a static permittivity of 12.1 to 12.3 by axis. Of two sites it is on the one that is lowest at a charge of +2, by 0.01 eV in PBEsol. Its other charges were started only there, and on another site its levels may differ.", "The remaining notes are on the crystal's structure and ground state.", "The gap in r²SCAN+rVV10 is typically 20 to 30% too narrow, by our tests.", "With spin–orbit coupling a gap in r²SCAN+rVV10 is usually too narrow, so it needn't be nearer the real one than the gap without."], "caution": "Some of these results are doubtful; see the notes after them.", "structure": {"cell": {"a": 8.233, "b": 14.259, "c": 8.277, "beta": 109.37}, "sites": [["Ba", "4i", 0.2376, 0, 0.729], ["Ba", "8j", 0.246, 0.3306, 0.73], ["Te", "2a", 0, 0, 0], ["Te", "4g", 0, 0.3351, 0], ["Se", "2d", 0, 0.5, 0.5], ["S", "4h", 0, 0.167, 0.5]], "relaxed_in": "r²SCAN+rVV10", "starting_structure": "a calculated one from the Alexandria database"}, "values": {"host_band_gap_eV": 2.35, "stable_charges": [2, 1, 0], "further_charges_may_be_stable": true, "transition_levels": [{"charges": "+2/+1", "above_valence_band_eV": 1.51, "below_conduction_band_eV": 0.84}, {"charges": "+1/0", "above_valence_band_eV": null, "below_conduction_band_eV": null}]}, "ground_state": {"method": "r²SCAN+rVV10", "program": "our DFT code", "energy_above_hull_meV_per_atom": 26, "magnetic_order": "none"}, "notes_on_the_results": {"notes": ["VASP then ran HSE06 on three of the defect's structures and on the perfect cell, with the atoms held. Those are the states that were stable in r²SCAN or might become so, and the hybrid hasn't tested any other charge. The valence-band top is the perfect cell's highest level, moved by r²SCAN's step from its k-point to the true top, and the gap of 2.3 eV is HSE06's by our DFT code. These values leave out spin–orbit coupling, which narrows the ground state's gap by 0.23 eV.", "As the Fermi level rises through the gap, the defect's charge goes from +2 to +1, then 0. (+2/+1) lies 1.51 eV above the valence-band top and 0.84 eV below the conduction-band bottom. (+1/0) isn't settled: at a charge of 0, a further electron may well be held like the one before it, but this method can't show by how much. It isn't known whether the defect can turn negative.", "Counting from the valence-band top, the study from r²SCAN+rVV10's energies, in the same gap, has (+2/+1) at 1.35 eV; (+1/0) not settled.", "At a charge of +2, its 6 nearest Ba (at first 3.43 to 3.48 Å away) move about 0.2 Å outwards. At a charge of +1, with one unpaired electron and 79% of the atoms' spin on six Ba, its 6 nearest Ba (at first 3.43 to 3.48 Å away) move about 0.05 Å outwards.", "These further numbers aren't settled. By HSE06's own states, at +2, +1 and 0, (+1/0) lies 0.07 eV inside the conduction band."]}, "run_times": {"this_property": ["Our DFT code, r²SCAN single point, 2 runs (12 atoms): 15 s (3×3×3 k-mesh) and 36 s (100 k-points) on 4 vCPUs (AMD EPYC).", "Our DFT code, r²SCAN single point with band energies, 3 runs (12 atoms, 3×3×3 k-mesh): from 11 s (bands at 47 k-points) to 21 s (bands at 75 k-points) on 16 vCPUs (AMD EPYC), summing to 43 s.", "Our DFT code, HSE06 single point with band energies (12 atoms, 3×3×3 k-mesh, bands at 3 k-points): 3.8 min on 16 vCPUs (Intel Xeon).", "Our DFT code, r²SCAN single point with band energies (12 atoms, 36 k-points, bands at 4 k-points): 29 s on 4 vCPUs (Intel Xeon).", "Our DFT code, r²SCAN DFPT Γ-point phonons, permittivity and Born charges with their ground state (12 atoms, 32 k-points, further k-points of its own for the field's response): 98 s on 16 vCPUs (Intel Xeon).", "pydefect, finite-size charge corrections, 9 runs: 2 to 3 s each on 4 vCPUs (AMD EPYC), summing to 23 s.", "Its runs, timed or not, include those on the perfect crystal, and the semilocal search for the defect's structures."]}}